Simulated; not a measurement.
{"material": "amorphous La₀.₇Hf₀.₃O₁.₄₁N₀.₁₆ on 4H-SiC", "family": "amorphous insulators on GaN and silicon carbide", "design": {"channel": "4H-SiC", "host": "La", "guest": "Hf", "share": 0.3, "nitrogen": 0.1}, "what": "one periodic stack of amorphous La₀.₇Hf₀.₃O₁.₄₁N₀.₁₆ and 4H-SiC(0001), with two interfaces", "formula": "Hf10La24C120H24N6O59Si120", "method": "Quenched from the melt with the learned potential PET-MAD, and partly relaxed in r²SCAN with the channel's inner planes held. The barriers use this stack's line-up, HSE06 edges for the channel, and dielectric-dependent PBE0 edges for the vibrating glass. The channel is two mirrored halves, whose backs are capped with hydrogen and face each other across a gap.", "check_against_measurements": {"summary": "Barriers for holes were compared with 18 photoemission values from three groups, mostly of simple oxides on GaN. A change of insulator within one group's values was 0.63 eV off, against 1.03 eV for predicting no change, but among the metal oxides alone it was hardly better than predicting no change. Barriers for electrons failed the same check (1.6 eV off, no better than no change), and oxynitrides, the interface's own dipole and the other properties are unchecked.", "properties": {"barrier for holes": {"bar": "missed, with an error in a change of 0.63 eV, where 0.5 was allowed and predicting no change gives 1.03", "least_change_taken_as_resolved": "0.65 eV"}}, "failed": {"barrier for electrons": "an error in a change of 1.63 eV, against a bar of 0.50 and 1.60 for predicting no change"}}, "known_limit": "Against 12 measured cases on GaN and SiC, ten of this method's conduction edges were within about 0.8 eV, as often high as low. MgO's was about 3 eV too low, and that of an oxide of Al and Ti 1.5 eV too high. So a change in the barrier for electrons between insulators was no better than predicting none.", "caveats": ["By our own rule, a cell is partly crystallised if its cations' strongest Bragg peak is over half a perfect crystal's. Glassy ones have 0.15 to 0.4 of it, and some lie between.", "The hybrid's gaps of these glasses can miss those of real films by about 2 eV either way. Silica's is 9.9 eV against a measured 8.9 (Afanas'ev and Stesmans, 2000), and MgO's barriers on GaN are 2.3 eV for holes and 0.1 for electrons, against a measured 1.2 and 2.8 (Supardan and colleagues, 2019)."], "quench_ps": 13.8, "partly_crystallised": false, "strongest_bragg_peak_of_the_cations": 0.391, "barriers_ev": {"electrons": 1.079, "holes": 0.39}, "r2scan_gap_at_one_k_point_ev": 1.175, "largest_force_left_ev_angstrom": 0.138, "structure_from_learned_potential": {"lattice_angstrom": [[9.228, 5.328, 0.0], [-9.228, 5.328, 0.0], [0.0, 0.0, 45.837]], "sites_fractional": [["Si", 0.0001, 0.5028, 0.5978], ["Si", 0.17, 0.8347, 0.5999], ["Si", 0.999, 0.0003, 0.5898], ["Si", 0.1656, 0.3366, 0.5987], ["Si", 0.3334, 0.6724, 0.5978], ["Si", 0.335, 0.1675, 0.5995], ["Si", 0.5, 0.4997, 0.5944], ["Si", 0.6616, 0.8279, 0.5985], ["Si", 0.5061, 0.007, 0.6004], ["Si", 0.6706, 0.3402, 0.5978], ["Si", 0.8308, 0.6664, 0.5977], ["Si", 0.8349, 0.1706, 0.5985], ["C", 0.1664, 0.6692, 0.5839], ["C", 0.3346, 0.0017, 0.5853], ["C", 0.1672, 0.1691, 0.5848], ["C", 0.3325, 0.502, 0.5845], ["C", 0.5013, 0.8369, 0.5842], ["C", 0.4986, 0.3322, 0.5837], ["C", 0.666, 0.6662, 0.5831], ["C", 0.8306, 0.9993, 0.5846], ["C", 0.67, 0.1712, 0.5845], ["C", 0.8358, 0.5045, 0.5832], ["C", 0.0018, 0.8342, 0.5846], ["C", 0.0009, 0.3351, 0.5839], ["Si", 0.1669, 0.6676, 0.5431], ["Si", 0.3341, 0.0, 0.5439], ["Si", 0.1675, 0.1677, 0.5425], ["Si", 0.3332, 0.5007, 0.5429], ["Si", 0.4999, 0.8342, 0.5434], ["Si", 0.5, 0.3328, 0.5427], ["Si", 0.6659, 0.6659, 0.5424], ["Si", 0.8318, 0.9999, 0.5425], ["Si", 0.6671, 0.1674, 0.5435], ["Si", 0.8337, 0.5004, 0.5428], ["Si", 0.0009, 0.8327, 0.5425], ["Si", 0.9999, 0.334, 0.5431], ["C", 0.1667, 0.5, 0.5293], ["C", 0.3333, 0.8333, 0.5293], ["C", 0.1667, 1.0, 0.5293], ["C", 0.3333, 0.3333, 0.5293], ["C", 0.5, 0.6667, 0.5293], ["C", 0.5, 0.1667, 0.5293], ["C", 0.6667, 0.5, 0.5293], ["C", 0.8333, 0.8333, 0.5293], ["C", 0.6667, 1.0, 0.5293], ["C", 0.8333, 0.3333, 0.5293], ["C", 0.0, 0.6667, 0.5293], ["C", 0.0, 0.1667, 0.5293], ["Si", 0.1667, 0.5, 0.488], ["Si", 0.3333, 0.8333, 0.488], ["Si", 0.1667, 1.0, 0.488], ["Si", 0.3333, 0.3333, 0.488], ["Si", 0.5, 0.6667, 0.488], ["Si", 0.5, 0.1667, 0.488], ["Si", 0.6667, 0.5, 0.488], ["Si", 0.8333, 0.8333, 0.488], ["Si", 0.6667, 1.0, 0.488], ["Si", 0.8333, 0.3333, 0.488], ["Si", 0.0, 0.6667, 0.488], ["Si", 0.0, 0.1667, 0.488], ["C", 0.1667, 0.6667, 0.4742], ["C", 0.3333, 0.0, 0.4742], ["C", 0.1667, 0.1667, 0.4742], ["C", 0.3333, 0.5, 0.4742], ["C", 0.5, 0.8333, 0.4742], ["C", 0.5, 0.3333, 0.4742], ["C", 0.6667, 0.6667, 0.4742], ["C", 0.8333, 0.0, 0.4742], ["C", 0.6667, 0.1667, 0.4742], ["C", 0.8333, 0.5, 0.4742], ["C", 0.0, 0.8333, 0.4742], ["C", 0.0, 0.3333, 0.4742], ["Si", 0.1667, 0.6667, 0.4331], ["Si", 0.3333, 0.0, 0.4331], ["Si", 0.1667, 0.1667, 0.4331], ["Si", 0.3333, 0.5, 0.4331], ["Si", 0.5, 0.8333, 0.4331], ["Si", 0.5, 0.3333, 0.4331], ["Si", 0.6667, 0.6667, 0.4331], ["Si", 0.8333, 0.0, 0.4331], ["Si", 0.6667, 0.1667, 0.4331], ["Si", 0.8333, 0.5, 0.4331], ["Si", 0.0, 0.8333, 0.4331], ["Si", 0.0, 0.3333, 0.4331], ["C", 1.0, 0.5, 0.4195], ["C", 0.1667, 0.8333, 0.4195], ["C", 0.0, 0.0, 0.4195], ["C", 0.1667, 0.3333, 0.4195], ["C", 0.3333, 0.6667, 0.4195], ["C", 0.3333, 0.1667, 0.4195], ["C", 0.5, 0.5, 0.4195], ["C", 0.6667, 0.8333, 0.4195], ["C", 0.5, 1.0, 0.4195], ["C", 0.6667, 0.3333, 0.4195], ["C", 0.8333, 0.6667, 0.4195], ["C", 0.8333, 0.1667, 0.4195], ["Si", 1.0, 0.5, 0.3781], ["Si", 0.1667, 0.8333, 0.3781], ["Si", 0.0, 0.0, 0.3781], ["Si", 0.1667, 0.3333, 0.3781], ["Si", 0.3333, 0.6667, 0.3781], ["Si", 0.3333, 0.1667, 0.3781], ["Si", 0.5, 0.5, 0.3781], ["Si", 0.6667, 0.8333, 0.3781], ["Si", 0.5, 1.0, 0.3781], ["Si", 0.6667, 0.3333, 0.3781], ["Si", 0.8333, 0.6667, 0.3781], ["Si", 0.8333, 0.1667, 0.3781], ["C", 0.1667, 0.6667, 0.3644], ["C", 0.3333, 0.0, 0.3644], ["C", 0.1667, 0.1667, 0.3644], ["C", 0.3333, 0.5, 0.3644], ["C", 0.5, 0.8333, 0.3644], ["C", 0.5, 0.3333, 0.3644], ["C", 0.6667, 0.6667, 0.3644], ["C", 0.8333, 0.0, 0.3644], ["C", 0.6667, 0.1667, 0.3644], ["C", 0.8333, 0.5, 0.3644], ["C", 0.0, 0.8333, 0.3644], ["C", 0.0, 0.3333, 0.3644], ["H", 0.1667, 0.6667, 0.341], ["H", 0.3333, 0.0, 0.341], ["H", 0.1667, 0.1667, 0.341], ["H", 0.3333, 0.5, 0.341], ["H", 0.5, 0.8333, 0.341], ["H", 0.5, 0.3333, 0.341], ["H", 0.6667, 0.6667, 0.341], ["H", 0.8333, 0.0, 0.341], ["H", 0.6667, 0.1667, 0.341], ["H", 0.8333, 0.5, 0.341], ["H", 0.0, 0.8333, 0.341], ["H", 0.0, 0.3333, 0.341], ["Si", 0.9995, 0.4997, 0.9978], ["Si", 0.1688, 0.8327, 0.9977], ["Si", 0.999, 0.0034, 0.999], ["Si", 0.1718, 0.336, 0.9997], ["Si", 0.3382, 0.6653, 0.0011], ["Si", 0.3369, 0.1658, 0.998], ["Si", 0.5035, 0.5019, 0.0007], ["Si", 0.6675, 0.8354, 0.0051], ["Si", 0.4964, 0.9959, 0.0002], ["Si", 0.6699, 0.3355, 0.0015], ["Si", 0.836, 0.6701, 0.9967], ["Si", 0.8237, 0.1618, 0.0], ["C", 0.1677, 0.6655, 0.0124], ["C", 0.3318, 0.9984, 0.0132], ["C", 0.1691, 0.1672, 0.0127], ["C", 0.3358, 0.4994, 0.0148], ["C", 0.4998, 0.8339, 0.0154], ["C", 0.5008, 0.3333, 0.0137], ["C", 0.6705, 0.6679, 0.0141], ["C", 0.8349, 0.0028, 0.0147], ["C", 0.6622, 0.1645, 0.0145], ["C", 0.8369, 0.5045, 0.0134], ["C", 0.0019, 0.8357, 0.0118], ["C", 0.9982, 0.3311, 0.012], ["Si", 0.1663, 0.6664, 0.0542], ["Si", 0.3326, 0.9997, 0.0544], ["Si", 0.1673, 0.1665, 0.0543], ["Si", 0.3335, 0.4995, 0.0553], ["Si", 0.5, 0.8336, 0.0559], ["Si", 0.4996, 0.3329, 0.0548], ["Si", 0.6678, 0.6669, 0.0552], ["Si", 0.8338, 0.0006, 0.0556], ["Si", 0.6657, 0.1662, 0.0552], ["Si", 0.8346, 0.5017, 0.0545], ["Si", 0.0005, 0.8335, 0.0538], ["Si", 0.9996, 0.3332, 0.0541], ["C", 0.1667, 0.5, 0.0685], ["C", 0.3333, 0.8333, 0.0685], ["C", 0.1667, 1.0, 0.0685], ["C", 0.3333, 0.3333, 0.0685], ["C", 0.5, 0.6667, 0.0685], ["C", 0.5, 0.1667, 0.0685], ["C", 0.6667, 0.5, 0.0685], ["C", 0.8333, 0.8333, 0.0685], ["C", 0.6667, 1.0, 0.0685], ["C", 0.8333, 0.3333, 0.0685], ["C", 0.0, 0.6667, 0.0685], ["C", 0.0, 0.1667, 0.0685], ["Si", 0.1667, 0.5, 0.1099], ["Si", 0.3333, 0.8333, 0.1099], ["Si", 0.1667, 1.0, 0.1099], ["Si", 0.3333, 0.3333, 0.1099], ["Si", 0.5, 0.6667, 0.1099], ["Si", 0.5, 0.1667, 0.1099], ["Si", 0.6667, 0.5, 0.1099], ["Si", 0.8333, 0.8333, 0.1099], ["Si", 0.6667, 1.0, 0.1099], ["Si", 0.8333, 0.3333, 0.1099], ["Si", 0.0, 0.6667, 0.1099], ["Si", 0.0, 0.1667, 0.1099], ["C", 0.1667, 0.6667, 0.1236], ["C", 0.3333, 0.0, 0.1236], ["C", 0.1667, 0.1667, 0.1236], ["C", 0.3333, 0.5, 0.1236], ["C", 0.5, 0.8333, 0.1236], ["C", 0.5, 0.3333, 0.1236], ["C", 0.6667, 0.6667, 0.1236], ["C", 0.8333, 0.0, 0.1236], ["C", 0.6667, 0.1667, 0.1236], ["C", 0.8333, 0.5, 0.1236], ["C", 0.0, 0.8333, 0.1236], ["C", 0.0, 0.3333, 0.1236], ["Si", 0.1667, 0.6667, 0.1648], ["Si", 0.3333, 0.0, 0.1648], ["Si", 0.1667, 0.1667, 0.1648], ["Si", 0.3333, 0.5, 0.1648], ["Si", 0.5, 0.8333, 0.1648], ["Si", 0.5, 0.3333, 0.1648], ["Si", 0.6667, 0.6667, 0.1648], ["Si", 0.8333, 0.0, 0.1648], ["Si", 0.6667, 0.1667, 0.1648], ["Si", 0.8333, 0.5, 0.1648], ["Si", 0.0, 0.8333, 0.1648], ["Si", 0.0, 0.3333, 0.1648], ["C", 1.0, 0.5, 0.1784], ["C", 0.1667, 0.8333, 0.1784], ["C", 0.0, 0.0, 0.1784], ["C", 0.1667, 0.3333, 0.1784], ["C", 0.3333, 0.6667, 0.1784], ["C", 0.3333, 0.1667, 0.1784], ["C", 0.5, 0.5, 0.1784], ["C", 0.6667, 0.8333, 0.1784], ["C", 0.5, 1.0, 0.1784], ["C", 0.6667, 0.3333, 0.1784], ["C", 0.8333, 0.6667, 0.1784], ["C", 0.8333, 0.1667, 0.1784], ["Si", 1.0, 0.5, 0.2197], ["Si", 0.1667, 0.8333, 0.2197], ["Si", 0.0, 0.0, 0.2197], ["Si", 0.1667, 0.3333, 0.2197], ["Si", 0.3333, 0.6667, 0.2197], ["Si", 0.3333, 0.1667, 0.2197], ["Si", 0.5, 0.5, 0.2197], ["Si", 0.6667, 0.8333, 0.2197], ["Si", 0.5, 1.0, 0.2197], ["Si", 0.6667, 0.3333, 0.2197], ["Si", 0.8333, 0.6667, 0.2197], ["Si", 0.8333, 0.1667, 0.2197], ["C", 0.1667, 0.6667, 0.2335], ["C", 0.3333, 0.0, 0.2335], ["C", 0.1667, 0.1667, 0.2335], ["C", 0.3333, 0.5, 0.2335], ["C", 0.5, 0.8333, 0.2335], ["C", 0.5, 0.3333, 0.2335], ["C", 0.6667, 0.6667, 0.2335], ["C", 0.8333, 0.0, 0.2335], ["C", 0.6667, 0.1667, 0.2335], ["C", 0.8333, 0.5, 0.2335], ["C", 0.0, 0.8333, 0.2335], ["C", 0.0, 0.3333, 0.2335], ["H", 0.1667, 0.6667, 0.2568], ["H", 0.3333, 0.0, 0.2568], ["H", 0.1667, 0.1667, 0.2568], ["H", 0.3333, 0.5, 0.2568], ["H", 0.5, 0.8333, 0.2568], ["H", 0.5, 0.3333, 0.2568], ["H", 0.6667, 0.6667, 0.2568], ["H", 0.8333, 0.0, 0.2568], ["H", 0.6667, 0.1667, 0.2568], ["H", 0.8333, 0.5, 0.2568], ["H", 0.0, 0.8333, 0.2568], ["H", 0.0, 0.3333, 0.2568], ["O", 0.8955, 0.4614, 0.8415], ["N", 0.852, 0.3204, 0.908], ["La", 0.3975, 0.0214, 0.7364], ["O", 0.7953, 0.1398, 0.9648], ["La", 0.5128, 0.4253, 0.7404], ["O", 0.9045, 0.9952, 0.7707], ["O", 0.3647, 0.6712, 0.9664], ["O", 0.6313, 0.3989, 0.8145], ["O", 0.2721, 0.5768, 0.8201], ["O", 0.2717, 0.8601, 0.7932], ["O", 0.737, 0.5453, 0.7061], ["O", 0.9239, 0.7395, 0.8242], ["La", 0.7612, 0.9629, 0.6727], ["N", 0.5158, 0.0184, 0.637], ["N", 0.832, 0.6737, 0.9591], ["La", 0.1571, 0.4443, 0.7316], ["O", 0.3798, 0.3027, 0.693], ["Hf", 0.5056, 0.7637, 0.7283], ["O", 0.7304, 0.9324, 0.7239], ["Hf", 0.8558, 0.8179, 0.8614], ["N", 0.3339, 0.9959, 0.6884], ["O", 0.8931, 0.008, 0.849], ["La", 0.682, 0.0431, 0.8625], ["O", 0.3304, 0.6769, 0.6329], ["O", 0.6021, 0.2538, 0.7255], ["O", 0.0762, 0.9053, 0.8739], ["O", 0.0232, 0.5897, 0.7259], ["O", 0.8493, 0.1697, 0.6338], ["O", 0.9961, 0.4973, 0.633], ["Hf", 0.7845, 0.0842, 0.7622], ["O", 0.0935, 0.3636, 0.8634], ["O", 0.4312, 0.6095, 0.914], ["O", 0.1394, 0.1512, 0.9118], ["La", 0.6033, 0.1555, 0.9307], ["O", 0.6839, 0.3367, 0.9664], ["Hf", 0.8138, 0.4175, 0.7271], ["O", 0.5977, 0.6835, 0.758], ["O", 0.9968, 0.1792, 0.6847], ["O", 0.5563, 0.9381, 0.9058], ["La", 0.1987, 0.8285, 0.8416], ["La", 0.5121, 0.1451, 0.8099], ["O", 0.3488, 0.168, 0.9625], ["La", 0.0446, 0.3708, 0.8115], ["La", 0.1598, 0.1618, 0.8632], ["O", 0.9101, 0.6055, 0.8984], ["La", 0.5465, 0.2336, 0.6709], ["O", 0.6167, 0.3962, 0.9172], ["O", 0.1619, 0.3093, 0.7758], ["O", 0.5786, 0.1863, 0.8593], ["O", 0.384, 0.1914, 0.7667], ["La", 0.3801, 0.5792, 0.8657], ["O", 0.5163, 0.5168, 0.9657], ["Hf", 0.8242, 0.501, 0.937], ["O", 0.1857, 0.3467, 0.9642], ["La", 0.0415, 0.895, 0.928], ["O", 0.9321, 0.8675, 0.6883], ["La", 0.6435, 0.744, 0.94], ["O", 0.1679, 0.8275, 0.6355], ["O", 0.167, 0.3408, 0.634], ["N", 0.4896, 0.7995, 0.6854], ["O", 0.9898, 0.4958, 0.9618], ["O", 0.1967, 0.6579, 0.8831], ["La", 0.3247, 0.7694, 0.929], ["O", 0.4075, 0.5457, 0.7171], ["O", 0.1085, 0.8893, 0.7489], ["Hf", 0.1347, 0.7203, 0.7613], ["O", 0.8523, 0.3719, 0.6855], ["O", 0.7839, 0.5379, 0.7626], ["O", 0.768, 0.1575, 0.8022], ["O", 0.4874, 0.9771, 0.9649], ["O", 0.8334, 0.6792, 0.6322], ["La", 0.1717, 0.0939, 0.6764], ["O", 0.3316, 0.1764, 0.6344], ["La", 0.1479, 0.0829, 0.7833], ["La", 0.4504, 0.7582, 0.7955], ["O", 0.8881, 0.2847, 0.7449], ["O", 0.9814, 0.0114, 0.9637], ["O", 0.1741, 0.8306, 0.9618], ["O", 0.3879, 0.3665, 0.8743], ["La", 0.9372, 0.6487, 0.6705], ["O", 0.2678, 0.0766, 0.8276], ["O", 0.6442, 0.6663, 0.8551], ["O", 0.5632, 0.9638, 0.761], ["N", 0.307, 0.7067, 0.7481], ["La", 0.3999, 0.5464, 0.6656], ["O", 0.6616, 0.8136, 0.633], ["O", 0.0191, 0.5558, 0.7891], ["O", 0.4765, 0.9017, 0.8359], ["Hf", 0.9984, 0.3405, 0.6617], ["La", 0.8452, 0.7928, 0.7369], ["La", 0.9875, 0.229, 0.9346], ["O", 0.1734, 0.4915, 0.6827], ["Hf", 0.3647, 0.8616, 0.6609], ["O", 0.6732, 0.3609, 0.6321], ["La", 0.3731, 0.3535, 0.9303], ["Hf", 0.8341, 0.5453, 0.8054], ["O", 0.8214, 0.8431, 0.9042], ["La", 0.6339, 0.4244, 0.8676], ["Hf", 0.9904, 0.4759, 0.8797]]}, "structure_after_r2scan": {"lattice_angstrom": [[9.228, 5.328, 0.0], [-9.228, 5.328, 0.0], [0.0, 0.0, 45.837]], "sites_fractional": [["Si", 0.9989, 0.4999, 0.5982], ["Si", 0.169, 0.8325, 0.5999], ["Si", 0.9981, 0.9984, 0.5901], ["Si", 0.1635, 0.3327, 0.599], ["Si", 0.3326, 0.6714, 0.5979], ["Si", 0.3335, 0.1647, 0.5993], ["Si", 0.501, 0.4986, 0.5894], ["Si", 0.6601, 0.826, 0.5986], ["Si", 0.5051, 0.0048, 0.601], ["Si", 0.6714, 0.3398, 0.5984], ["Si", 0.8321, 0.6649, 0.5977], ["Si", 0.8338, 0.1676, 0.5986], ["C", 0.1653, 0.6666, 0.584], ["C", 0.3342, 1.0, 0.5853], ["C", 0.1666, 0.1672, 0.5847], ["C", 0.3326, 0.5001, 0.5849], ["C", 0.5004, 0.8354, 0.5843], ["C", 0.4987, 0.3305, 0.5837], ["C", 0.6669, 0.6656, 0.5829], ["C", 0.8295, 0.9969, 0.5845], ["C", 0.6692, 0.1701, 0.585], ["C", 0.8354, 0.5024, 0.5833], ["C", 0.0015, 0.8329, 0.5844], ["C", 0.0002, 0.333, 0.5841], ["Si", 0.1667, 0.6675, 0.5434], ["Si", 0.3338, 0.9994, 0.5441], ["Si", 0.1668, 0.1667, 0.5425], ["Si", 0.3325, 0.5004, 0.5425], ["Si", 0.4997, 0.8344, 0.5436], ["Si", 0.5002, 0.3318, 0.5423], ["Si", 0.6668, 0.6665, 0.5419], ["Si", 0.8316, 0.9996, 0.5425], ["Si", 0.6673, 0.1676, 0.5439], ["Si", 0.8339, 0.5, 0.543], ["Si", 0.0011, 0.8326, 0.5425], ["Si", 0.9994, 0.3334, 0.5433], ["C", 0.1667, 0.5, 0.5293], ["C", 0.3333, 0.8333, 0.5293], ["C", 0.1667, 1.0, 0.5293], ["C", 0.3333, 0.3333, 0.5293], ["C", 0.5, 0.6667, 0.5293], ["C", 0.5, 0.1667, 0.5293], ["C", 0.6667, 0.5, 0.5293], ["C", 0.8333, 0.8333, 0.5293], ["C", 0.6667, 1.0, 0.5293], ["C", 0.8333, 0.3333, 0.5293], ["C", 0.0, 0.6667, 0.5293], ["C", 0.0, 0.1667, 0.5293], ["Si", 0.1667, 0.5, 0.488], ["Si", 0.3333, 0.8333, 0.488], ["Si", 0.1667, 1.0, 0.488], ["Si", 0.3333, 0.3333, 0.488], ["Si", 0.5, 0.6667, 0.488], ["Si", 0.5, 0.1667, 0.488], ["Si", 0.6667, 0.5, 0.488], ["Si", 0.8333, 0.8333, 0.488], ["Si", 0.6667, 1.0, 0.488], ["Si", 0.8333, 0.3333, 0.488], ["Si", 0.0, 0.6667, 0.488], ["Si", 0.0, 0.1667, 0.488], ["C", 0.1667, 0.6667, 0.4742], ["C", 0.3333, 0.0, 0.4742], ["C", 0.1667, 0.1667, 0.4742], ["C", 0.3333, 0.5, 0.4742], ["C", 0.5, 0.8333, 0.4742], ["C", 0.5, 0.3333, 0.4742], ["C", 0.6667, 0.6667, 0.4742], ["C", 0.8333, 0.0, 0.4742], ["C", 0.6667, 0.1667, 0.4742], ["C", 0.8333, 0.5, 0.4742], ["C", 0.0, 0.8333, 0.4742], ["C", 0.0, 0.3333, 0.4742], ["Si", 0.1667, 0.6667, 0.4331], ["Si", 0.3333, 0.0, 0.4331], ["Si", 0.1667, 0.1667, 0.4331], ["Si", 0.3333, 0.5, 0.4331], ["Si", 0.5, 0.8333, 0.4331], ["Si", 0.5, 0.3333, 0.4331], ["Si", 0.6667, 0.6667, 0.4331], ["Si", 0.8333, 0.0, 0.4331], ["Si", 0.6667, 0.1667, 0.4331], ["Si", 0.8333, 0.5, 0.4331], ["Si", 0.0, 0.8333, 0.4331], ["Si", 0.0, 0.3333, 0.4331], ["C", 1.0, 0.5, 0.4195], ["C", 0.1667, 0.8333, 0.4195], ["C", 0.0, 0.0, 0.4195], ["C", 0.1667, 0.3333, 0.4195], ["C", 0.3333, 0.6667, 0.4195], ["C", 0.3333, 0.1667, 0.4195], ["C", 0.5, 0.5, 0.4195], ["C", 0.6667, 0.8333, 0.4195], ["C", 0.5, 1.0, 0.4195], ["C", 0.6667, 0.3333, 0.4195], ["C", 0.8333, 0.6667, 0.4195], ["C", 0.8333, 0.1667, 0.4195], ["Si", 1.0, 0.5, 0.3781], ["Si", 0.1667, 0.8333, 0.3781], ["Si", 0.0, 0.0, 0.3781], ["Si", 0.1667, 0.3333, 0.3781], ["Si", 0.3333, 0.6667, 0.3781], ["Si", 0.3333, 0.1667, 0.3781], ["Si", 0.5, 0.5, 0.3781], ["Si", 0.6667, 0.8333, 0.3781], ["Si", 0.5, 1.0, 0.3781], ["Si", 0.6667, 0.3333, 0.3781], ["Si", 0.8333, 0.6667, 0.3781], ["Si", 0.8333, 0.1667, 0.3781], ["C", 0.1667, 0.6667, 0.3644], ["C", 0.3333, 0.0, 0.3644], ["C", 0.1667, 0.1667, 0.3644], ["C", 0.3333, 0.5, 0.3644], ["C", 0.5, 0.8333, 0.3644], ["C", 0.5, 0.3333, 0.3644], ["C", 0.6667, 0.6667, 0.3644], ["C", 0.8333, 0.0, 0.3644], ["C", 0.6667, 0.1667, 0.3644], ["C", 0.8333, 0.5, 0.3644], ["C", 0.0, 0.8333, 0.3644], ["C", 0.0, 0.3333, 0.3644], ["H", 0.1667, 0.6667, 0.341], ["H", 0.3333, 0.0, 0.341], ["H", 0.1667, 0.1667, 0.341], ["H", 0.3333, 0.5, 0.341], ["H", 0.5, 0.8333, 0.341], ["H", 0.5, 0.3333, 0.341], ["H", 0.6667, 0.6667, 0.341], ["H", 0.8333, 0.0, 0.341], ["H", 0.6667, 0.1667, 0.341], ["H", 0.8333, 0.5, 0.341], ["H", 0.0, 0.8333, 0.341], ["H", 0.0, 0.3333, 0.341], ["Si", 0.9976, 0.4986, 0.9976], ["Si", 0.1685, 0.8318, 0.9981], ["Si", 0.9989, 0.0024, 0.9999], ["Si", 0.1694, 0.3345, 1.0], ["Si", 0.3359, 0.6633, 0.0013], ["Si", 0.3345, 0.1642, 0.9983], ["Si", 0.4994, 0.4991, 0.0006], ["Si", 0.6665, 0.8342, 0.0103], ["Si", 0.4951, 0.9968, 0.0004], ["Si", 0.6685, 0.3341, 0.0013], ["Si", 0.8359, 0.6686, 0.9965], ["Si", 0.8215, 0.1605, 0.0002], ["C", 0.1666, 0.6642, 0.0125], ["C", 0.3307, 0.9975, 0.0136], ["C", 0.1677, 0.1666, 0.0132], ["C", 0.3337, 0.4982, 0.0149], ["C", 0.4991, 0.8332, 0.0154], ["C", 0.4999, 0.3326, 0.0136], ["C", 0.6688, 0.6672, 0.0136], ["C", 0.8333, 0.0013, 0.0151], ["C", 0.6611, 0.1639, 0.0147], ["C", 0.8351, 0.5032, 0.0134], ["C", 0.001, 0.8343, 0.012], ["C", 0.9963, 0.3299, 0.012], ["Si", 0.1657, 0.6656, 0.0541], ["Si", 0.3325, 1.0, 0.0544], ["Si", 0.1676, 0.1664, 0.0543], ["Si", 0.3326, 0.4987, 0.0552], ["Si", 0.499, 0.8336, 0.0564], ["Si", 0.4991, 0.3324, 0.0545], ["Si", 0.6675, 0.666, 0.0557], ["Si", 0.8343, 0.0012, 0.0563], ["Si", 0.6654, 0.1665, 0.0551], ["Si", 0.8347, 0.5015, 0.0542], ["Si", 0.0009, 0.8332, 0.0538], ["Si", 0.999, 0.3331, 0.0539], ["C", 0.1667, 0.5, 0.0685], ["C", 0.3333, 0.8333, 0.0685], ["C", 0.1667, 1.0, 0.0685], ["C", 0.3333, 0.3333, 0.0685], ["C", 0.5, 0.6667, 0.0685], ["C", 0.5, 0.1667, 0.0685], ["C", 0.6667, 0.5, 0.0685], ["C", 0.8333, 0.8333, 0.0685], ["C", 0.6667, 1.0, 0.0685], ["C", 0.8333, 0.3333, 0.0685], ["C", 0.0, 0.6667, 0.0685], ["C", 0.0, 0.1667, 0.0685], ["Si", 0.1667, 0.5, 0.1099], ["Si", 0.3333, 0.8333, 0.1099], ["Si", 0.1667, 1.0, 0.1099], ["Si", 0.3333, 0.3333, 0.1099], ["Si", 0.5, 0.6667, 0.1099], ["Si", 0.5, 0.1667, 0.1099], ["Si", 0.6667, 0.5, 0.1099], ["Si", 0.8333, 0.8333, 0.1099], ["Si", 0.6667, 1.0, 0.1099], ["Si", 0.8333, 0.3333, 0.1099], ["Si", 0.0, 0.6667, 0.1099], ["Si", 0.0, 0.1667, 0.1099], ["C", 0.1667, 0.6667, 0.1236], ["C", 0.3333, 0.0, 0.1236], ["C", 0.1667, 0.1667, 0.1236], ["C", 0.3333, 0.5, 0.1236], ["C", 0.5, 0.8333, 0.1236], ["C", 0.5, 0.3333, 0.1236], ["C", 0.6667, 0.6667, 0.1236], ["C", 0.8333, 0.0, 0.1236], ["C", 0.6667, 0.1667, 0.1236], ["C", 0.8333, 0.5, 0.1236], ["C", 0.0, 0.8333, 0.1236], ["C", 0.0, 0.3333, 0.1236], ["Si", 0.1667, 0.6667, 0.1648], ["Si", 0.3333, 0.0, 0.1648], ["Si", 0.1667, 0.1667, 0.1648], ["Si", 0.3333, 0.5, 0.1648], ["Si", 0.5, 0.8333, 0.1648], ["Si", 0.5, 0.3333, 0.1648], ["Si", 0.6667, 0.6667, 0.1648], ["Si", 0.8333, 0.0, 0.1648], ["Si", 0.6667, 0.1667, 0.1648], ["Si", 0.8333, 0.5, 0.1648], ["Si", 0.0, 0.8333, 0.1648], ["Si", 0.0, 0.3333, 0.1648], ["C", 1.0, 0.5, 0.1784], ["C", 0.1667, 0.8333, 0.1784], ["C", 0.0, 0.0, 0.1784], ["C", 0.1667, 0.3333, 0.1784], ["C", 0.3333, 0.6667, 0.1784], ["C", 0.3333, 0.1667, 0.1784], ["C", 0.5, 0.5, 0.1784], ["C", 0.6667, 0.8333, 0.1784], ["C", 0.5, 1.0, 0.1784], ["C", 0.6667, 0.3333, 0.1784], ["C", 0.8333, 0.6667, 0.1784], ["C", 0.8333, 0.1667, 0.1784], ["Si", 1.0, 0.5, 0.2197], ["Si", 0.1667, 0.8333, 0.2197], ["Si", 0.0, 0.0, 0.2197], ["Si", 0.1667, 0.3333, 0.2197], ["Si", 0.3333, 0.6667, 0.2197], ["Si", 0.3333, 0.1667, 0.2197], ["Si", 0.5, 0.5, 0.2197], ["Si", 0.6667, 0.8333, 0.2197], ["Si", 0.5, 1.0, 0.2197], ["Si", 0.6667, 0.3333, 0.2197], ["Si", 0.8333, 0.6667, 0.2197], ["Si", 0.8333, 0.1667, 0.2197], ["C", 0.1667, 0.6667, 0.2335], ["C", 0.3333, 0.0, 0.2335], ["C", 0.1667, 0.1667, 0.2335], ["C", 0.3333, 0.5, 0.2335], ["C", 0.5, 0.8333, 0.2335], ["C", 0.5, 0.3333, 0.2335], ["C", 0.6667, 0.6667, 0.2335], ["C", 0.8333, 0.0, 0.2335], ["C", 0.6667, 0.1667, 0.2335], ["C", 0.8333, 0.5, 0.2335], ["C", 0.0, 0.8333, 0.2335], ["C", 0.0, 0.3333, 0.2335], ["H", 0.1667, 0.6667, 0.2568], ["H", 0.3333, 0.0, 0.2568], ["H", 0.1667, 0.1667, 0.2568], ["H", 0.3333, 0.5, 0.2568], ["H", 0.5, 0.8333, 0.2568], ["H", 0.5, 0.3333, 0.2568], ["H", 0.6667, 0.6667, 0.2568], ["H", 0.8333, 0.0, 0.2568], ["H", 0.6667, 0.1667, 0.2568], ["H", 0.8333, 0.5, 0.2568], ["H", 0.0, 0.8333, 0.2568], ["H", 0.0, 0.3333, 0.2568], ["O", 0.8739, 0.4289, 0.8401], ["N", 0.8469, 0.3179, 0.9099], ["La", 0.384, 0.0124, 0.7362], ["O", 0.7899, 0.1307, 0.9653], ["La", 0.4993, 0.4101, 0.7413], ["O", 0.8862, 0.9737, 0.7721], ["O", 0.3674, 0.6737, 0.9668], ["O", 0.6182, 0.389, 0.8155], ["O", 0.284, 0.5483, 0.8169], ["O", 0.2781, 0.8554, 0.7939], ["O", 0.7321, 0.533, 0.7066], ["O", 0.9122, 0.7195, 0.8275], ["La", 0.7535, 0.951, 0.6731], ["N", 0.5127, 0.0127, 0.6377], ["N", 0.8291, 0.6705, 0.959], ["La", 0.1411, 0.4242, 0.7311], ["O", 0.3678, 0.2853, 0.6932], ["Hf", 0.4922, 0.7451, 0.728], ["O", 0.7268, 0.9171, 0.7235], ["Hf", 0.8491, 0.8008, 0.8645], ["N", 0.3233, 0.9828, 0.6879], ["O", 0.8805, 0.9871, 0.8504], ["La", 0.6594, 0.0079, 0.8614], ["O", 0.3261, 0.6703, 0.6329], ["O", 0.59, 0.2414, 0.7252], ["O", 0.0721, 0.8945, 0.8768], ["O", 0.0117, 0.5721, 0.7284], ["O", 0.8467, 0.1612, 0.6338], ["O", 0.9906, 0.49, 0.6334], ["Hf", 0.7602, 0.0534, 0.762], ["O", 0.0812, 0.353, 0.8627], ["O", 0.4191, 0.5996, 0.9145], ["O", 0.1315, 0.1464, 0.9127], ["La", 0.5998, 0.1472, 0.9304], ["O", 0.6838, 0.3326, 0.9663], ["Hf", 0.8021, 0.401, 0.7289], ["O", 0.5897, 0.6691, 0.7572], ["O", 0.9962, 0.1755, 0.6858], ["O", 0.5537, 0.9216, 0.9087], ["La", 0.1848, 0.8138, 0.843], ["La", 0.492, 0.1388, 0.811], ["O", 0.3415, 0.1636, 0.963], ["La", 0.0575, 0.3735, 0.8105], ["La", 0.1471, 0.1512, 0.8642], ["O", 0.8785, 0.5869, 0.8951], ["La", 0.5397, 0.2252, 0.6709], ["O", 0.6053, 0.3837, 0.9182], ["O", 0.1449, 0.287, 0.7739], ["O", 0.5606, 0.1598, 0.8602], ["O", 0.3725, 0.1818, 0.7678], ["La", 0.3731, 0.5757, 0.8652], ["O", 0.5126, 0.5152, 0.9658], ["Hf", 0.8157, 0.495, 0.9364], ["O", 0.1822, 0.3453, 0.9646], ["La", 0.0368, 0.8945, 0.9303], ["O", 0.9267, 0.8547, 0.6878], ["La", 0.63, 0.7414, 0.9386], ["O", 0.165, 0.8246, 0.6354], ["O", 0.1648, 0.3357, 0.6342], ["N", 0.4828, 0.7864, 0.6851], ["O", 0.9871, 0.4959, 0.9617], ["O", 0.1735, 0.6409, 0.884], ["La", 0.3138, 0.7594, 0.9291], ["O", 0.3917, 0.5266, 0.7166], ["O", 0.1012, 0.8767, 0.7499], ["Hf", 0.1318, 0.7085, 0.7623], ["O", 0.8466, 0.3553, 0.6871], ["O", 0.7729, 0.5155, 0.7639], ["O", 0.6791, 0.0556, 0.8028], ["O", 0.484, 0.9749, 0.9654], ["O", 0.832, 0.6763, 0.6321], ["La", 0.1641, 0.0775, 0.6751], ["O", 0.333, 0.1781, 0.6341], ["La", 0.1316, 0.0658, 0.7837], ["La", 0.4522, 0.764, 0.7962], ["O", 0.8631, 0.2663, 0.7512], ["O", 0.9773, 0.0118, 0.965], ["O", 0.1726, 0.8272, 0.9623], ["O", 0.3766, 0.3544, 0.8753], ["La", 0.9256, 0.6323, 0.6706], ["O", 0.2487, 0.0606, 0.8284], ["O", 0.6369, 0.6547, 0.8593], ["O", 0.542, 0.9361, 0.7538], ["N", 0.2936, 0.6789, 0.7495], ["La", 0.3846, 0.5303, 0.6666], ["O", 0.6569, 0.8038, 0.6329], ["O", 0.0231, 0.5613, 0.793], ["O", 0.4374, 0.8324, 0.8446], ["Hf", 0.9915, 0.3302, 0.6619], ["La", 0.837, 0.7761, 0.7367], ["La", 0.9831, 0.2262, 0.9354], ["O", 0.1638, 0.4887, 0.6822], ["Hf", 0.3601, 0.8517, 0.6607], ["O", 0.6693, 0.3637, 0.6327], ["La", 0.3673, 0.348, 0.9306], ["Hf", 0.8246, 0.5308, 0.8069], ["O", 0.817, 0.8435, 0.9064], ["La", 0.6205, 0.411, 0.8685], ["Hf", 0.9734, 0.4586, 0.8788]]}, "definitions": "The barrier for holes is the channel's valence edge less the insulator's, and that for electrons is the insulator's conduction edge less the channel's. By our own rule, the glass's valence edge passes over one filled level for every 20 anions, which in oxides usually puts it 0.2 to 0.7 eV under the highest, and with nitrogen can put it further. Its conduction edge passes over up to as many empty levels that are spread over fewer than ten atoms.", "run_times": ["r²SCAN and HSE06 on the channel's crystal (8 atoms): 8 s on 16 vCPUs (Intel Xeon).", "melt, quench and vibrations of the glass with PET-MAD, 6 runs (95 atoms): 1,809 to 1,897 s each on 4 vCPUs (AMD EPYC).", "r²SCAN relaxation of the glass in the DFT code, 6 runs (95 atoms): 233 to 1,600 s each on 16 vCPUs (AMD EPYC, Intel Xeon).", "levels of the glass in the DFT code, once with HSE06 and twice with dielectric-dependent PBE0, 6 runs (95 atoms): 340 to 609 s each on 16 vCPUs (AMD EPYC, Intel Xeon).", "melt and quench of the insulator on the channel with PET-MAD, 10 runs (267 atoms): 984 to 2,404 s each on 16 vCPUs (AMD EPYC).", "r²SCAN relaxation of the stack in the DFT code, 10 runs (363 atoms): 242 to 751 s each on 16 vCPUs (AMD EPYC, Intel Xeon)."]}